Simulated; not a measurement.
{"material": "amorphous Hf₅₀Al₃₉Si₁₁ oxide", "nominal_atomic_percent": {"Al": 13.9, "Hf": 17.83, "O": 64.35, "Si": 3.92}, "how_its_cells_were_made": "The learned potential PET-MAD-S 1.6 cooled 6 melts of about 101 atoms (starting temperature 3700 to 4300 K) at 82 to 94 K/ps, with its pressure corrected to DFT's, to 45% of their starting temperature, and then to 300 K in a few ps. VASP, in r²SCAN+rVV10 without spin, then relaxed each glass's atoms and volume at 0 K. Springs kept the hot anions from pairing. So fast a quench leaves more disorder than a real glass has, and the composition may really crystallise or unmix.", "cell": "Number 1 of 6. One cell's values scatter about the glass's.", "atoms_in_the_cell": {"Al": 14, "Hf": 18, "O": 65, "Si": 4}, "structure": {"method": "A learned potential's quench, last relaxed in r²SCAN+rVV10 by our DFT code.", "cubic_cell_side_angstrom": 10.61, "positions_angstrom": {"Al": [[6.6, 4.38, 9.63], [9.9, 4.83, 7.04], [1.03, 7.46, 0.88], [9.84, 7.08, 9.26], [3.37, 6.85, 9.03], [8.26, 9.53, 8.35], [3.09, 5.98, 1.77], [8.31, 8.78, 0.77], [6.1, 6.63, 3.12], [8.84, 5.93, 4.5], [4.72, 2.33, 9.01], [7.13, 3.76, 3.45], [4.9, 9.58, 3.06], [7.3, 8.97, 4.75]], "Hf": [[1.37, 4.94, 9.87], [2.51, 0.27, 7.69], [1.66, 1.9, 4.71], [9.71, 1.33, 2.94], [2.45, 3.74, 7.13], [5.33, 8.96, 7.91], [1.13, 5.66, 4.22], [7.28, 1.06, 10.22], [1.78, 2.48, 1.16], [1.87, 9.17, 4.04], [4.39, 4.07, 4.47], [9.9, 1.08, 6.96], [3.9, 7.04, 5.63], [5.75, 0.92, 5.78], [10.59, 0.02, 10.33], [7.41, 3.19, 6.98], [7.28, 6.46, 7.01], [0.29, 8.13, 6.5]], "O": [[0.8, 9.05, 0.39], [5.62, 2.26, 7.51], [1.34, 1.8, 6.76], [3.1, 5.1, 8.74], [8.95, 0.58, 8.94], [10.51, 8.22, 4.38], [1.59, 9.69, 6.08], [8.25, 4.85, 5.92], [3.43, 7.8, 7.55], [5.0, 7.33, 9.57], [7.31, 8.04, 8.15], [0.71, 0.07, 8.47], [5.54, 0.34, 3.93], [0.63, 7.48, 8.29], [9.44, 3.07, 7.28], [6.26, 8.37, 3.4], [8.49, 10.54, 0.86], [8.51, 9.93, 3.82], [5.23, 5.97, 4.46], [3.61, 9.78, 9.25], [10.34, 6.12, 5.85], [7.48, 5.52, 3.32], [5.59, 7.42, 6.56], [8.99, 5.94, 8.2], [0.85, 2.55, 3.0], [6.58, 9.71, 6.16], [8.03, 7.39, 5.23], [5.1, 3.6, 10.34], [2.55, 0.36, 3.85], [5.55, 3.89, 2.57], [6.71, 8.22, 0.75], [1.38, 3.96, 5.3], [9.11, 8.63, 9.78], [2.54, 6.82, 0.03], [6.28, 3.24, 5.02], [10.08, 5.43, 3.37], [3.8, 8.54, 4.07], [1.76, 7.13, 2.46], [4.32, 10.46, 6.83], [1.01, 3.07, 10.04], [6.59, 2.04, 1.24], [0.27, 10.05, 2.82], [6.41, 4.87, 7.94], [4.95, 1.05, 10.21], [6.87, 5.73, 0.03], [3.02, 5.12, 3.39], [9.25, 8.05, 2.04], [2.29, 0.69, 0.22], [8.43, 2.71, 3.21], [10.47, 1.51, 1.05], [3.76, 2.31, 1.74], [7.46, 2.88, 9.28], [4.91, 6.53, 1.63], [1.92, 7.27, 5.31], [0.82, 4.63, 7.87], [9.42, 9.51, 6.95], [3.58, 2.48, 5.41], [3.14, 2.17, 8.36], [7.81, 1.34, 6.31], [4.26, 9.79, 1.41], [10.34, 1.16, 4.93], [6.64, 10.21, 8.96], [10.57, 6.28, 0.03], [3.67, 5.05, 6.14], [2.31, 4.52, 1.04]], "Si": [[5.2, 2.85, 1.31], [3.76, 10.57, 0.09], [9.71, 9.01, 3.23], [5.87, 6.96, 0.28]]}}, "density": {"method": "The volume that VASP's r²SCAN+rVV10 gave after the learned potential's quench.", "known_error": "It was 4% from the measured density (root mean square) in 45 oxide glasses and dense films.", "g_per_cm3": 6.59}, "thermal_conductivity": {"method": "Calculated by the harmonic theory of Allen and Feldman, in r²SCAN+rVV10 without spin, by our plane-wave PAW DFT code. That relaxed the cell's atoms again at its volume, to 0.003 eV/Å, and found its force constants by perturbation theory, at 500 eV and Γ. They were interpolated to 4×4×4 wavevectors, with the long-ranged forces of the Born charges. A mode's diffusivity sums its couplings to the others by the heat flux, and we gave that sum's delta function a Gaussian's standard deviation of 1.3 meV, which is four spacings of the lower half of the modes. The modes have Bose–Einstein statistics, and the structure is frozen at every temperature. Anharmonicity, the long free paths of sound waves, any electrons' heat and a film's interfaces are left out.", "known_error": "It usually reads low, and it failed its check on films. For about 55 bulk oxide glasses at room temperature, it gave a median 0.8 of the measured value, and 0.65 to 1.1 for eight in ten. About a quarter of those were measured as diffusivities, which we multiplied by our own heat capacities. For 19 oxide and nitride films the median was 0.8 too, but that range was 0.5 to 1.6, and it predicted the changes between one laboratory's films no better than assuming none. In–Zn and In–Ga–Zn oxides read 0.45 to 0.75, and no oxide of Hf or Zr could be checked. Other temperatures are nearly unchecked, and the cold values can be much lower still, as Si₃N₄'s was at 100 K.", "at_300_k_w_per_m_k": 0.794, "along_x_y_and_z_at_300_k_w_per_m_k": [0.816, 0.807, 0.759], "by_temperature_w_per_m_k": {"100 K": 0.349, "150 K": 0.505, "200 K": 0.629, "250 K": 0.724, "300 K": 0.794, "400 K": 0.886, "500 K": 0.939, "600 K": 0.972}}, "dielectric_response": {"method": "Perturbation theory in r²SCAN+rVV10 by our DFT code, on a shifted 2×2×2 mesh, with the ions' part from the harmonic modes at Γ. One soft mode can dominate that part in a cell.", "known_error": "These weren't themselves checked against measurements. In 356 oxide cells both constants were a median 2% above those of a method in VASP, whose static constant erred by about 25% against measured oxides. That one was 1.6 to 1.8 times too high for five of nine films with much La or Zr, and only 0.4 to 0.6 of the four highest measured constants, those of Nb₂O₅, SrTa₂O₆, LaLuO₃ and a bismuth borate.", "electronic_dielectric_constant": 3.56, "static_dielectric_constant": 13.4, "mean_born_charges_e": {"Al": 2.95, "Hf": 4.66, "O": -2.13, "Si": 3.39}}, "run_times": ["r²SCAN+rVV10 relaxation, perturbation theory with a field and Allen–Feldman sums in our DFT code (101 atoms): 541 s on 16 vCPUs (AMD EPYC)."]}